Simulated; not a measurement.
{"formula": "YbRh2Si2", "space_group": "I4/mmm", "property": "relaxed structure and formation energy", "method": {"name": "r²SCAN", "program": "dft", "known_error": "On alloys and other crystals with few anions or none in our tests, it missed measured formation enthalpies by 0.05 eV per atom and volumes by 1.5% on average."}, "notes": ["A learned potential took the relaxation's first steps, and DFT finished it. No distortion of lower symmetry was looked for, except any that an order of spins or orbitals brings, so the crystal may be unstable against one.", "The values with spin–orbit coupling rest on a further run, with no atom moved and the spins started along c. All the others leave it out.", "The hull is built from a list of measured and predicted phases of these elements, in the same method. Most of those were relaxed by a learned potential and then loosely by DFT, which in a few left the potential's cell as it was.", "In our tests the cohesive energies of 22 transition metals missed by 0.4 eV per atom on average, and a compound carries its elements' errors in proportion.", "The states at the Fermi level are averaged over about 0.1 eV.", "The formation energy is relative to fcc Yb, fcc Rh and diamond Si.", "Our list of phases has no other structure of this formula, so none was compared.", "r²SCAN binds trivalent Yb too weakly, by about 0.6 eV for each Yb atom beyond its usual error, and divalent YbCl₂ by 0.4, in our tests against measurement. It also puts Yb's filled 4f levels too high, which narrows the gap of a compound of divalent Yb or closes it."], "caution": "Some of these results are doubtful; see the notes after them.", "values": {"formation_energy_eV_per_atom": -1.123, "energy_above_hull_meV_per_atom": 0, "cohesive_energy_eV_per_atom": 5.57, "band_gap_eV": 0.0, "states_at_fermi_level_per_eV_per_atom": 0.69, "unenhanced_sommerfeld_coefficient_mJ_per_K2_per_mol_of_atoms": 1.63, "density_g_per_cm3": 8.9, "volume_Å3_per_atom": 16.24, "magnetic_order": "ferromagnetic", "kind_of_order_is_decided_in_this_method": false, "net_moment_μB_per_formula_unit": 0.24, "formation_energy_with_spin_orbit_eV_per_atom": -1.13, "band_gap_with_spin_orbit_eV": 0.0, "states_at_fermi_level_with_spin_orbit_per_eV_per_atom": 1.1, "dimensions_of_bonding": 3, "is_polar": false, "nearest_neighbours_Å": {"Rh–Si": 2.38, "Yb–Si": 3.11}, "neighbours": {"Yb": "8 Si at 3.11 Å and 8 Rh at 3.20 Å", "Rh": "4 Si at 2.38 Å, 4 Rh at 2.86 Å and 4 Yb at 3.20 Å", "Si": "4 Rh at 2.38 Å, 1 Si at 2.47 Å and 4 Yb at 3.11 Å"}, "lowest_mixture_of_other_formulas": [{"formula": "YbRh3Si2", "space_group": "Imma", "share_of_atoms": 0.436, "formation_energy_eV_per_atom": -1.055, "structure_is_by_analogy": true}, {"formula": "Yb2Rh3Si5", "space_group": "C2/c", "share_of_atoms": 0.364, "formation_energy_eV_per_atom": -0.943, "structure_is_by_analogy": true}, {"formula": "Yb3Rh4Si4", "space_group": "Immm", "share_of_atoms": 0.2, "formation_energy_eV_per_atom": -1.015, "structure_is_by_analogy": true}], "energy_above_that_mixture_meV_per_atom": -116}, "measured": ["The measured magnetic order is antiferromagnetic, at low temperature (quoted by Friedemann et al., arXiv:0803.4428, 2008).", "The measured Néel temperature is 0.07 K, by electrical resistivity, on a single crystal (Krellner et al., arXiv:1112.5251, 2011).", "The measured valence of the f ion is about 2.90, at 300 K, by resonant inelastic x-ray scattering (quoted by Flouquet and Harima, arXiv:0910.3110, 2009).", "The measured effective moment of the f ion is 4.5 μB, in the basal plane, fitted from 200 to 300 K, from the magnetic susceptibility, on a single crystal (Klingner et al., arXiv:1104.1285, 2011).", "The measured bulk modulus is 189 GPa, at room temperature (quoted by Steppke et al., arXiv:2301.03928, 2023).", "A real order can be non-collinear, or repeat over a longer distance than any of the few arrangements that are calculated.", "Measured: Sommerfeld coefficient 284 mJ/(K²·mol of atoms) (normal state, zero field).", "Measured: Sommerfeld coefficient 340 mJ/(K²·mol of atoms) (zero field, low-temperature limit).", "Measured: band gap 0 eV (a metal, no gap)."], "structure": {"cell": {"a": 4.042, "c": 9.938}, "sites": [["Yb", "2a", 0, 0, 0], ["Rh", "4d", 0, 0.5, 0.25], ["Si", "4e", 0, 0, 0.376]], "relaxed_in": "r²SCAN", "before_relaxation": {"source": "a calculated one from the Materials Project", "space_group": "I4/mmm", "cell": {"a": 4.1, "c": 9.935}, "sites": [["Yb", "2a", 0, 0, 0], ["Rh", "4d", 0, 0.5, 0.25], ["Si", "4e", 0, 0, 0.3746]]}}, "notes_on_the_results": {"notes": ["The relaxed crystal is itself among the listed phases, one from the Materials Project, and the Materials Project or the COD lists a sample in its space group.", "The magnetic order is undecided, since the lowest states are too close to rank with confidence. DFT often gives a metal weak moments that the real one lacks, so this one's may not be real.", "Spin–orbit coupling's change in the states at the Fermi level is so large that it may come from a sharp peak in the density of states, and is then unreliable.", "Spin–orbit coupling takes its largest spin moment from 0.27 to 0.13 μB."]}, "run_times": {"relaxation_and_ground_state": ["r²SCAN single point, 10 runs: from 7 s (5 atoms, 400 k-points, light settings) to 63 s (10 atoms, 200 k-points, spin-polarised, light settings) on 4 vCPUs (AMD EPYC), summing to 4.9 min.", "r²SCAN single point, 2 runs (10 atoms, spin-polarised): 18 s (288 k-points, light settings) and 70 s (576 k-points) on 16 vCPUs.", "r²SCAN relaxation (5 atoms, 512 k-points, spin-polarised, 6 steps): 2.6 min on 4 vCPUs (AMD EPYC).", "r²SCAN single point with band energies (5 atoms, 1,152 k-points, bands at 284 k-points, spin-polarised): 25 s on 16 vCPUs (AMD EPYC).", "r²SCAN single point with density of states (5 atoms, 243 k-points, 1,944-point k-mesh for the density of states, spin-polarised): 19 s on 4 vCPUs (AMD EPYC).", "r²SCAN+SOC single point with density of states (5 atoms, 243 k-points, 1,944-point k-mesh for the density of states): 51 s on 16 vCPUs (AMD EPYC).", "Together these used 75 vCPU-minutes."]}}